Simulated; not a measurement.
{"formula": "NaTmS2", "space_group": "R-3m", "property": "electric field gradients and quadrupole couplings", "method": {"name": "r²SCAN", "program": "our DFT code", "known_error": "In our tests on 74 crystals, 83 quadrupole couplings of various elements lay typically 10% from the measured ones, and within 25% four times in five, though small ones can be far off."}, "notes": ["The gradients are for atoms at rest. Vzz is the tensor's principal value of largest size. A coupling is the size of eQVzz/h, for the isotope's tabulated quadrupole moment Q (Stone, IAEA, INDC(NDS)-0833, 2021).", "Any hyperfine field from the 4f moments of Tm is left out.", "The remaining notes are on the crystal's structure and ground state.", "Tm is calculated as trivalent, with its 4f electrons held in the core, so their moment and levels are left out. Its PAW file is pslibrary's, regenerated with an added f projector that was set by agreement with VASP.", "Tm's empty 4f level may really lie below the conduction band, and narrow the gap.", "The gap in r²SCAN is usually too narrow, unless a real 4f level lies inside it."], "caution": "The crystal's structure or ground state is in some doubt; see the notes after the results.", "structure": {"cell": {"a": 3.912, "c": 19.817}, "sites": [["Na", "3a", 0, 0, 0], ["Tm", "3b", 0, 0, 0.5], ["S", "6c", 0, 0, 0.2418]], "relaxed_in": "r²SCAN", "starting_structure": "a measured one from the Crystallography Open Database"}, "values": {"sites": {"Na": {"Vzz_1e21_V_per_m2": -0.196, "asymmetry": 0.0, "Vzz_axis": "along c", "isotope": "23Na", "quadrupole_coupling_size_MHz": 0.492, "highest_NQR_line_MHz": 0.246}, "Tm": {"Vzz_1e21_V_per_m2": null}, "S": {"Vzz_1e21_V_per_m2": -0.05, "asymmetry": 0.0, "isotope": "33S", "quadrupole_coupling_size_MHz": 0.084, "highest_NQR_line_MHz": 0.042}}}, "ground_state": {"method": "r²SCAN", "program": "our DFT code", "energy_above_hull_meV_per_atom": 0, "magnetic_order_without_4f_moments": "none"}, "notes_on_the_results": {"notes": ["In 10²¹ V/m², Vzz comes out as +2.94 (asymmetry 0.00) at Tm. That isn't given as a value, since the 4f electrons are frozen as a round shell, which leaves out their own gradient.", "The remaining notes are on the crystal's structure and ground state.", "Learned potentials relaxed some other structures of this formula and put them higher, and DFT didn't calculate them, so one may still be lower."]}, "run_times": {"this_property": ["Our DFT code, r²SCAN single point with electric field gradients (4 atoms, 500 k-points): 3 s on 4 vCPUs (AMD EPYC)."]}}